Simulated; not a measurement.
{"title": "A matched pair for the selective deposition of Cu: Cu(hfac)₂, with BuSH as the inhibitor, on Cu(111) and on SiOCH", "precursor": "Cu(hfac)₂ [bis(hexafluoroacetylacetonato)copper]", "inhibitor": "BuSH [butanethiol]", "co-reactant": "H₂ [hydrogen]", "series": ["Selective deposition: each precursor, after BuSH [butanethiol], on two surfaces. The first is bare Cu(111), and the second is methylated amorphous SiO₂ (a model of SiOCH), with 2.8 Si–CH₃ and 1.4 OH per nm²"], "method": "Plane-wave PAW DFT, on periodic slabs. Learned potentials quenched any glass and proposed the poses and paths, and r²SCAN+rVV10 refined the lowest, so it gives the structures, bond lengths and charges. The other functionals' energies are single points on those structures, with hybrids only where the slab has a gap. A lower pose or path may exist, and only a few sorts of first reaction were searched. On a layer those were up to three sorts at what is left of the surface, and one attack on the inhibitor.", "known_errors": "Such calculations failed our test of whether they predict a measured selectivity. A kinetic rule, which we fixed beforehand, turned their energies into a call of growth on one surface, on the other, or with no selectivity. It was right for 22 of 50 published cases (44%), where always saying “no selectivity” is right for 25. Of the 25 selective cases it got 6 and had 3 backwards, and it called 9 of the other 25 selective. Where all the functionals agreed it was right for 19 of 38. On 24 further cases it got 11, as does that same guess. This tests the slabs, the energies and that rule together, and says nothing of any one energy's accuracy. The simpler comparisons of rates that are given here weren't tested themselves, and neither they nor the methods' agreement should be read as a forecast of whether or where a film grows. Each surface is one small, ideal patch, which is taken to stay as it is. A rate is that of the most reactive site that was found, however scarce, so a face with few such sites can seem as reactive as one with many. Steps, grain boundaries, dirt, later reactions, the precursor's decomposition in the gas and the growth of nuclei are left out, so a ratio of first steps' rates isn't a film's selectivity. This method's transition states missed our check against measurements: r²SCAN+rVV10 put 18 of 19, mostly of small molecules on silicon and metals, lower against the gas than experiments do, and was off by 0.38 eV on average (76% of their mean size, or 3.7 decades in a rate at 250 °C), and rev-vdW-DF2 by 0.30 eV (59%). A second check judged r²SCAN+rVV10's mean errors by pass marks that we fixed beforehand. Its measurements are mostly of small molecules, and its desorptions mostly of weakly bound ones, near 200 K. The 55 free-energy barriers to desorption from metals were 22% off, mostly too high, which passes, but is no better than guessing one value for all (rev-vdW-DF2 was 30% off, mostly too low, and misses). Without Au and Ag r²SCAN+rVV10's error is 32%, which would miss. The 31 on bare oxides and graphite were 18% off, which passes (rev-vdW-DF2 was 29% off, and misses). The 20 prefactors of desorption were 1.5 decades off, mostly too high, which only just passes, but is no better than guessing one value for all. The 16 free-energy barriers to a first reaction on metals were 26% off, mostly too low, which misses (rev-vdW-DF2 was 26% off, mostly too low, and misses). The 14 free-energy barriers to a layer's decomposition on metals were 51% off, mostly too high, which misses, and is no better than guessing one value for all (rev-vdW-DF2 was 50% off, and misses). The worst was four times too high, in a perfect layer that left its fragments no free site, and 3 more layers gave no value. The 10 chances that a precursor reacts at a collision were 4.2 decades off, too high in 8, which misses, and is no better than guessing one value for all (rev-vdW-DF2 was 4.0 decades off, too high in 8, and misses). About half of those references are our estimates from the dose that saturates a face, whereas the calculation is for its best site. The 12 chances that H₂ or CH₄ reacts at a collision with a metal were 1.6 decades off, too high in 12, which passes (rev-vdW-DF2 was 1.0 decades off, too high in 10, and passes). The 43 full layers' densities were 27% off, which misses. On metals the outcome was right for 42 of 43 molecules that react on heating, and 18 of 27 that leave whole, which misses. Another 5 of its slowest cases hadn't ended. No rate was checked for a precursor of Mo, Ru or Hf, on a native oxide, or for any precursor on a layer. The SiOCH slab may not be in its lowest form. ", "definitions": "Energies are electronic ones, in eV, with no zero-point term. A binding energy, a top and a reaction energy count from the surface and the molecule apart, and are negative where they lie lower. A reaction's top is its highest saddle, or what stands in for one, and its products may lie higher still. Its barrier is that top above the whole molecule's bound state, as it's given. No barrier was searched between that state and the gas or a path's start, so the desorption barrier is taken as the binding's size. A reaction's values are those of the site where its path was followed, and its product may lie lower at another. A table of the fastest reaction's rates takes each method's own fastest at each temperature. But on a layer each reaction's way in from the gas was followed too, and gives the top where it's the harder step. A layer's loss counts from the intact layer, with any co-reactant apart. It's that of one of the better-held molecules, so a weaker one may go sooner, and the last ones later. A method that has no value for it is given r²SCAN+rVV10's in the fates. Those and the uptakes are a freshly dosed layer's, before any co-reactant. A star marks what is bound to the surface, and ·H a molecule or ligand that has taken up a hydrogen.", "rates": {"about": "Rates are by transition-state theory, from each named method's energies on r²SCAN+rVV10's structures, with a value for each temperature. The spread is the range of the methods' logarithms. rev-vdW-DF2 and optB88-vdW are close kin, so their agreement shows little. Gases are ideal, with their translation, rigid rotation, symmetry number and spin. Calculated vibrations are r²SCAN+rVV10's harmonic ones, of the whole molecule and of the surface's light atoms that it engages. A small imaginary one counts as real, and any under 50 cm⁻¹ is raised to that. Estimated vibrations come from a rule of ours, which turns a gas's rigid motions into soft vibrations and is fitted to calculated ones, so their prefactors are only typical ones. On 919 calculated states, most of them outside that fit, it misses the free energy's thermal part by 12% on average (about 13-fold in a rate at 280 °C), and by far more with bulky ligands, so it's shifted to match a like calculated state where there is one. For a bulky precursor that is bonded or reacting on an insulator's layer, that shift instead comes from fits of ours to how tightly its structure is held, made on about 4,000 calculated states. With each face left out in turn, they miss those states' thermal part by 5% on average (about threefold in a rate at 250 °C). They're less sure in the most crowded states, and at a top that is no saddle. On a conductor's layer the same fits are used, and are less sure, since they were made on insulators. They're corrected there by half of their mean miss on the clean face, for that precursor or else for others. Every site is taken to cover 0.2 nm², to match the calculated one, to ignore its neighbours and to trap each molecule that strikes it while it's empty. Desorption follows from that by detailed balance. “At once” marks a constant over kT/h, about 10¹³ s⁻¹, where this theory fails and no spread is given. A reaction's rate is how fast an unreacted site is converted for good, if that were its only reaction. A product can fall back until its by-product leaves, or until a further step uses it up, which is assumed to take a second. Only the time that a site spends unreacted is counted, so a rate can exceed that step's. A layer's group that leaves as a molecule counts as lost only once it's in the gas. An H atom that splits off an arriving molecule on a metal is assumed not to return. The rate includes the wait for a molecule, so it can't exceed the collisions, and methods that all reach that limit may still differ on the barrier. Tunnelling, other conformers and a weakly bound molecule's free gliding are left out, so the spread isn't the whole error. These are single steps on an ideal face, and not rates of growth.", "celsius": [150, 250, 350], "pressures_Pa": {"precursor": 10, "inhibitor": 100, "co-reactant": 100}}, "surfaces": {"Cu(111)": {"is": "bare Cu(111)", "work_function_eV": {"r²SCAN+rVV10": 4.94}}, "SiOCH": {"is": "methylated amorphous SiO₂ (a model of SiOCH), with 2.8 Si–CH₃ and 1.4 OH per nm²", "note": "This is one patch of 1.5 nm² of one glass, whose sites differ from each other and from other patches'. It has strained small rings, and hollows about 5 Å deep. Its methyls are all on top, where a real low-k film also has them inside, and often pores.", "slab's_band_edges_from_the_vacuum_eV": {"r²SCAN+rVV10": {"highest_filled": -7.73, "lowest_empty": -1.43}, "HSE06-D3(BJ)": {"highest_filled": -8.56, "lowest_empty": -1.24}}}}, "precursor_on_the_clean_surfaces": {"Cu(111)": {"cell": "1.48 nm², 108 atoms before the gas, 3×3 k-points and 570 eV", "doubts": ["Some of these results are doubtful; see the notes after them."], "whole_molecule": {"held_by": "4 bonds between its Cu and the face's Cu and 2 bonds between its O and the face's Cu", "shortest_distances_Å": {"its Cu to the face's Cu": 2.39, "its O to the face's Cu": 2.12}, "its_most_stretched_bond": "Cu–O, by 26%", "bader_charge_of_the_bound_molecule_e": -0.99, "binding_energy_eV": {"r²SCAN+rVV10": -1.92, "rev-vdW-DF2": -1.36, "optB88-vdW": -1.8, "spread": "0.56 eV (29%)"}, "vibrations": "calculated", "desorption": {"log10_prefactor_per_second_at_250_C": 16.6, "log10_rate_constant_per_second": {"r²SCAN+rVV10": [-5.7, -1.5], "rev-vdW-DF2": [0.9, 3.9, 5.9], "optB88-vdW": [-4.3, -0.3, 2.4]}}}, "fastest_reaction_by_r²SCAN+rVV10_at_250_C": {"equation": "Cu(hfac)₂ → Cu(hfac)* + hfac*", "doubts": ["Some of these results are doubtful; see the notes after them."], "sort": "scission of its Cu–hfac bond", "lengths_at_its_top_Å": {"Cu–O, parting": 2.48}, "bader_charge_of_the_gas's_atoms_at_its_end_e": -1.17, "reaction_energy_eV": {"r²SCAN+rVV10": -2.2, "rev-vdW-DF2": -1.67, "optB88-vdW": -2.03, "spread": "0.53 eV (24%)"}, "vibrations": "calculated", "log10_prefactor_per_second_at_250_C": 11.8, "notes_on_the_results": {"doubts": ["By r²SCAN+rVV10 at 250 °C its product mostly falls back, so its rate rests on the assumed further step, and would be higher if that is quicker, as when its parts move apart on the metal or one of them desorbs.", "Its reaction energy is that of a lower form of the product, to which no way was calculated."]}}, "notes_on_the_results": {"doubts": ["The bound molecule has a bond far longer than in the gas (Cu–O, by 26%), so it's only loosely called whole.", "The lowest pose, at -2.16 eV in r²SCAN+rVV10, has one of the molecule's own bonds open. It isn't taken as the bound molecule, as a reaction's path opens such a bond on its way. That can be easy, and a molecule that settles in that pose is held more firmly, and may face higher barriers, than is given."]}}, "SiOCH": {"cell": "2.90 nm², 218 atoms before the gas, 1×1 k-points and 570 eV", "whole_molecule": {"held_by": "1 hydrogen bond between its O and the face's H", "shortest_distances_Å": {"its O to the face's H": 2.1}, "bader_charge_of_the_bound_molecule_e": -0.05, "binding_energy_eV": {"r²SCAN+rVV10": -1.28, "rev-vdW-DF2": -0.99, "optB88-vdW": -1.5, "HSE06-D3(BJ)": -1.15, "ωB97M-V": -1.34, "spread": "0.51 eV (40%)"}, "vibrations": "calculated", "desorption": {"log10_prefactor_per_second_at_250_C": 18.9, "log10_rate_constant_per_second": {"r²SCAN+rVV10": [4.8, 7.5, 9.3], "rev-vdW-DF2": [8.3, 10.3, 11.7], "optB88-vdW": [2.2, 5.4, 7.5], "HSE06-D3(BJ)": [6.3, 8.7, 10.3], "ωB97M-V": [4.1, 7.0, 8.9], "spread": [6.1, 4.9, 4.2]}}}, "fastest_reaction_by_r²SCAN+rVV10_at_250_C": {"equation": "O–H* + Cu(hfac)₂ → O–Cu(hfac)* + Hhfac", "sort": "exchange of its hfac with the face's O–H", "lengths_at_its_top_Å": {"O–H, parting": 2.44, "H–O, forming": 0.98, "Cu–O, forming": 1.81}, "reaction_energy_with_the_by_product_in_the_gas_eV": {"r²SCAN+rVV10": 0.43, "rev-vdW-DF2": 0.38, "optB88-vdW": 0.11, "HSE06-D3(BJ)": 0.37, "ωB97M-V": 0.37, "spread": "0.32 eV (74%)"}, "vibrations": "calculated", "log10_prefactor_per_second_at_250_C": 12.7}}}, "inhibitor_on_the_clean_surfaces": {"Cu(111)": {"cell": "0.88 nm², 64 atoms before the gas, 4×4 k-points and 510 eV", "whole_molecule": {"held_by": "1 bond between its S and the face's Cu", "shortest_distances_Å": {"its S to the face's Cu": 2.34}, "bader_charge_of_the_bound_molecule_e": 0.05, "binding_energy_eV": {"r²SCAN+rVV10": -1.14, "rev-vdW-DF2": -0.9, "optB88-vdW": -1.0, "spread": "0.24 eV (21%)"}, "vibrations": "calculated", "desorption": {"log10_prefactor_per_second_at_250_C": 17.3, "log10_rate_constant_per_second": {"r²SCAN+rVV10": [4.6, 7.0, 8.7], "rev-vdW-DF2": [7.4, 9.3, 10.6], "optB88-vdW": [6.3, 8.4, 9.9], "spread": [2.8, 2.3, 1.9]}}}, "fastest_reaction_by_r²SCAN+rVV10_at_250_C": {"equation": "BuSH → SBu* + H*, by S–H scission", "doubts": ["Some of these results are doubtful; see the notes after them."], "sort": "scission of its S–H bond", "lengths_at_its_top_Å": {"S–H, parting": 1.67}, "bader_charge_of_the_gas's_atoms_at_its_end_e": -0.68, "reaction_energy_eV": {"r²SCAN+rVV10": -1.89, "rev-vdW-DF2": -1.42, "optB88-vdW": -1.44, "spread": "0.47 eV (25%)"}, "vibrations": "calculated", "log10_prefactor_per_second_at_250_C": 13.1, "notes_on_the_results": {"doubts": ["Its reaction energy is that of a lower form of the product, to which no way was calculated."]}}, "other_reactions": [{"equation": "BuSH → SH* + C₄H₉*", "doubts": ["Some of these results are doubtful; see the notes after them."], "r²SCAN+rVV10": {"reaction_energy_eV": -1.34}, "notes_on_the_results": {"doubts": ["At 250 °C its product mostly falls back.", "Its reaction energy is that of a lower form of the product, to which no way was calculated."]}}]}, "SiOCH": {"cell": "1.45 nm², 109 atoms before the gas, 1×1 k-points and 540 eV", "whole_molecule": {"held_by": "1 hydrogen bond between its S and the face's H and 1 hydrogen bond between its H and the face's O", "shortest_distances_Å": {"its S to the face's H": 2.22, "its H to the face's O": 2.27}, "bader_charge_of_the_bound_molecule_e": 0.06, "binding_energy_eV": {"r²SCAN+rVV10": -0.76, "rev-vdW-DF2": -0.75, "optB88-vdW": -0.96, "HSE06-D3(BJ)": -0.87, "ωB97M-V": -0.77, "spread": "0.21 eV (28%)"}, "vibrations": "calculated", "desorption": {"log10_prefactor_per_second_at_250_C": 16.9, "log10_rate_constant_per_second": {"r²SCAN+rVV10": [9.3, 10.8, 11.7], "rev-vdW-DF2": [9.4, 10.8, 11.8], "optB88-vdW": [6.8, 8.8, 10.1], "HSE06-D3(BJ)": [7.9, 9.6, 10.8], "ωB97M-V": [9.1, 10.6, 11.6], "spread": [2.6, 2.0, 1.7]}}}, "fastest_reaction_by_r²SCAN+rVV10_at_250_C": {"equation": "OH* + BuSH → SBu* + H₂O", "sort": "condensation of its S–H with the face's O–H group", "lengths_at_its_top_Å": {"S–H, parting": 1.76, "Si–O, parting": 1.8, "H–O, forming": 1.11, "Si–S, forming": 2.4}, "reaction_energy_with_the_by_product_in_the_gas_eV": {"r²SCAN+rVV10": 0.29, "rev-vdW-DF2": 0.25, "optB88-vdW": 0.14, "HSE06-D3(BJ)": 0.13, "ωB97M-V": 0.24, "spread": "0.16 eV (55%)"}, "desorption_barrier_of_the_by_product_eV": {"r²SCAN+rVV10": 0.32, "rev-vdW-DF2": 0.26, "optB88-vdW": 0.31, "HSE06-D3(BJ)": 0.26, "ωB97M-V": 0.28, "spread": "0.06 eV (19%)"}, "vibrations": "calculated and estimated", "log10_prefactor_per_second_at_250_C": 11.5}, "other_reactions": [{"equation": "BuSH → SBu* + H*, by S–H scission, opening one of the face's Si–O bonds", "r²SCAN+rVV10": {"reaction_energy_eV": -0.4}, "notes_on_the_results": {"doubts": ["At 250 °C its product mostly falls back."]}}]}}, "inhibitor_layers": {"Cu(111)": {"form": "a layer of C₄H₉S from BuSH, held by S–Cu bonds (BuSH → C₄H₉S* + ½ H₂)", "molecules_in_the_cell": 9, "molecules_per_nm2": 6.1, "height_Å": 7.9, "bonds_to_the_face": {"S–Cu": {"for_each_molecule": 3.0, "mean_Å": 2.31}}, "share_of_the_face_hidden_from_above": 0.97, "widest_opening_from_above_Å": 0.4, "widest_opening_with_one_missing_Å": 2.2, "energy_of_adding_the_first_eV": {"r²SCAN+rVV10": -1.59, "rev-vdW-DF2": -1.2, "optB88-vdW": -1.23, "spread": "0.39 eV (25%)"}, "loss_by_heat": {"equation": "C₄H₉S* → C₄H₉* + S*", "doubts": ["Some of these results are doubtful; see the notes after them."], "reaction_energy_eV": {"r²SCAN+rVV10": 1.39, "rev-vdW-DF2": 1.29, "optB88-vdW": 1.25, "spread": "0.14 eV (10%)"}, "vibrations": "calculated and estimated", "log10_rate_of_crossing_its_top_per_molecule_per_second": {"r²SCAN+rVV10": [-5.1, -1.6, 0.7], "rev-vdW-DF2": [-3.7, -0.5, 1.7], "optB88-vdW": [-3.4, -0.3, 1.9], "spread": [1.7, 1.3, 1.2]}, "notes_on_the_results": {"doubts": ["By r²SCAN+rVV10 at 250 °C its product mostly falls back, so its rate of crossing is an upper limit on its decomposing by this path.", "In C₄H₉S* → C₄H₉* + S* nothing was followed to the gas. Its products lie where the path ended, which may be far above their lowest places. So the molecule may decompose nearly as fast as it crosses that top."]}}, "loss_by_H₂": {"equation": "C₄H₉S* + H₂ → BuSH + H*", "reaction_energy_with_the_by_product_in_the_gas_eV": {"r²SCAN+rVV10": 1.69, "rev-vdW-DF2": 1.47, "optB88-vdW": 1.7, "spread": "0.23 eV (14%)"}, "the_same_with_the_product_settled_to_a_lower_form_which_the_rates_do_not_use_eV": {"rev-vdW-DF2": 1.22, "optB88-vdW": 1.45}, "vibrations": "calculated", "notes_on_the_results": {"doubts": ["This is of H₂'s binding. No bound state of the whole molecule was found."]}}}, "SiOCH": {"no_layer": "No layer was built, since by r²SCAN+rVV10 the whole molecule leaves within a second even at 100 °C, and no reaction that was found would leave a lasting product within an hour at 1 kPa and up to 400 °C."}}, "precursor_on_a_full_layer": {"Cu(111)": {"note": "These take the layer as given, though r²SCAN+rVV10 doesn't show it to stay at 350 °C.", "cell": "1.48 nm², with 234 atoms in the slab and its layer, 2×2 k-points and a cutoff of 570 eV", "whole_molecule": {"held_by": "no bond or hydrogen bond, going by distances", "shortest_distances_Å": {"its F to an inhibitor's H": 2.44}, "height_of_its_Cu_above_the_undisturbed_layer's_highest_heavy_atom_Å": 3.2, "bader_charge_of_the_bound_molecule_e": -0.35, "binding_energy_eV": {"r²SCAN+rVV10": -1.05, "rev-vdW-DF2": -1.08, "optB88-vdW": -1.5, "spread": "0.45 eV (43%)"}, "vibrations": "estimated", "desorption": {"log10_prefactor_per_second_at_250_C": 18.8, "log10_rate_constant_per_second": {"r²SCAN+rVV10": [7.7, 9.8, 11.2], "rev-vdW-DF2": [7.3, 9.5, 11.0], "optB88-vdW": [2.3, 5.4, 7.6], "spread": [5.4, 4.4, 3.6]}}}}}, "precursor_on_a_layer_with_one_molecule_missing": {"Cu(111)": {"note": "These take the layer as given, though r²SCAN+rVV10 doesn't show it to stay at 350 °C.", "cell": "1.48 nm², with 220 atoms in the slab and its layer, 2×2 k-points and a cutoff of 570 eV", "doubts": ["Some of these results are doubtful; see the notes after them."], "not_searched": ["The products of scission of its Cu–hfac bond didn't keep their bonds as DFT relaxed them."], "whole_molecule": {"held_by": "the charge that it has traded with the surface, with no bond or hydrogen bond, going by distances", "shortest_distances_Å": {"its Cu to an inhibitor's H": 2.71}, "height_of_its_Cu_above_the_undisturbed_layer's_highest_heavy_atom_Å": 2.6, "bader_charge_of_the_bound_molecule_e": -0.43, "binding_energy_eV": {"r²SCAN+rVV10": -1.15, "rev-vdW-DF2": -1.09, "optB88-vdW": -1.56, "spread": "0.47 eV (41%)"}, "vibrations": "estimated", "desorption": {"log10_prefactor_per_second_at_250_C": 18.8, "log10_rate_constant_per_second": {"r²SCAN+rVV10": [6.4, 8.8, 10.4], "rev-vdW-DF2": [7.2, 9.4, 10.9], "optB88-vdW": [1.5, 4.8, 7.1], "spread": [5.7, 4.6, 3.8]}}}, "notes_on_the_results": {"doubts": ["The bound precursor is partly or wholly an ion, with no bond to the face or the layer. Such ions repel, so this binding holds only for about one to a cell, and doesn't show that they would fill the sites. No hybrid checked that transfer of charge, which semilocal functionals tend to overstate."]}}}, "comparison": {"about": "These are calculated steps on ideal slabs, and no forecast of whether or where a film grows, even where the methods agree. A rule that we built on such steps called 22 of 50 published cases of selective deposition rightly (44%), where always saying “no selectivity” gets 25. What follows comes from the same states as the rates above. The precursor's uptake is how often an empty site gains it for at least a second. Where the bound molecule stays that long, every collision is assumed to count, less any that a calculated saddle before that state turns back. Otherwise it's the collisions times the chance of its likeliest reaction that leaves its central atom there. It has a range where a product can fall back or carry that atom off, or where the whole molecule, if it ignored its neighbours, would fill most sites but leaves within a second, as the further step that uses that state up takes a second or no time. Where r²SCAN+rVV10 has a by-product leave within that second, its calculated exit is the further step, and gives no range. By our own criterion the inhibitor stays where a lone molecule takes the layer's form within 100 s at 100 Pa, and then can't return to the gas within a second. A form that loses an H to a metal, or an acidic one to a bare metallic nitride's N or a metal's adsorbed O (whose hop to the metal is assumed), stays instead unless it's over 0.2 eV uphill in free energy, with that H adsorbed or gone as H₂ at 0.1 Pa, and always where we lack the H's energy. The layer is then taken to be complete, unless heat removes one of its molecules, or takes one over the top of a scission on a metal (other than a β hydrogen's), within a second, which may only thin it, and the precursor then has no rate. Nor has it where a form that wouldn't last crosses such a top, or loses one of two fragments other than H, sooner than it returns to the gas. Otherwise, where no form stays the surface is taken to be clean, though a few molecules may still break there, and where only another form does, whose layer wasn't calculated, the precursor has no rate. A layer is full by our own cut-off on what a further molecule gains, and a missing molecule's site is as it was before the inhibitor came. Further bonds, cross-links and reactions of a molecule's leftover ligands are left out, and only a few sorts of loss were searched. A form that has given off a by-product is assumed not to return, though on a hydroxylated oxide it might, by taking a neighbouring OH's proton.", "the_inhibitor's_fate": {"Cu(111)": {"r²SCAN+rVV10": ["stays", "stays", "may decompose"], "rev-vdW-DF2": ["stays", "stays", "may decompose"], "optB88-vdW": ["stays", "stays", "thins or decomposes"]}, "SiOCH": {"r²SCAN+rVV10": ["reacts too slowly to stay", "reacts too slowly to stay", "reacts too slowly to stay"], "rev-vdW-DF2": ["reacts too slowly to stay", "reacts too slowly to stay", "reacts too slowly to stay"], "optB88-vdW": ["reacts too slowly to stay", "reacts too slowly to stay", "reacts too slowly to stay"], "HSE06-D3(BJ)": ["reacts too slowly to stay", "reacts too slowly to stay", "reacts too slowly to stay"], "ωB97M-V": ["reacts too slowly to stay", "reacts too slowly to stay", "reacts too slowly to stay"]}}, "log10_of_the_precursor's_uptake_on_Cu(111)_over_that_on_SiOCH": {"without the inhibitor": {"r²SCAN+rVV10": [7.5, 7.3, 6.6], "rev-vdW-DF2": [9.4, "6.6 to 8.8", "3.7 to 8.4"], "optB88-vdW": ["0.0 to 4.5", 4.8, "3.3 to 5.0"], "spread": [9.4, 4.0, 3.4]}}, "at_250_C": {"the inhibitor": "By r²SCAN+rVV10, on Cu(111) the inhibitor stays, and on SiOCH it reacts too slowly to stay. On Cu(111) heat breaks up a better-held molecule of the layer in very roughly 10^2 s (C₄H₉S* → C₄H₉* + S*, +1.4 eV), though its fragments lie so high, where its path ended, that they would nearly always rejoin. What that leaves can differ from the calculated gap. The film's own surface is like Cu(111), so in this model further doses of the inhibitor would fare on the film as they do there.", "without the inhibitor": "By r²SCAN+rVV10, on Cu(111) the precursor binds by 1.9 eV and stays, and is assumed to be taken up at every collision, which is an upper limit, as any barrier on its way in is left out. On Cu(111) its bound state already has a bond far longer than in the gas, and so is partly reacted. On SiOCH the precursor is taken up by reacting (O–H* + Cu(hfac)₂ → O–Cu(hfac)* + Hhfac), at about 10^-3 s⁻¹. Its calculated uptake is at least tenfold faster on Cu(111) by all 3 methods."}}, "run_times": {"about": "Measured hours of all the calculations that this pair draws on, most of which other records share. A card is a GPU.", "programs": ["dft", "dft", "PET-MAD-S 1.6.0", "dft-python", "dft-python", "simple-dftd3 1.7"], "r²SCAN+rVV10": {"core_hours": 3124.63, "card_hours": 2.54}, "rev-vdW-DF2": {"core_hours": 279.26}, "optB88-vdW": {"core_hours": 307.68}, "HSE06-D3(BJ)": {"core_hours": 30.14, "card_hours": 0.05}, "ωB97M-V": {"core_hours": 121.46, "card_hours": 0.09}, "searches, and other runs": {"core_hours": 892.46, "card_hours": 0.21}}}